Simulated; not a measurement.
{"formula": "Ca3UO6", "space_group": "R-3", "property": "refractive index and optical absorption", "method": {"name": "r²SCAN by independent particles, moved to HSE06's gap, without excitons, local fields, phonons or spin–orbit coupling", "program": "dft", "known_error": "In our tests on 54 crystals with direct gaps over 1.2 eV, it missed the refractive index measured below the gap by 3% on average, while Abbe numbers were about a quarter too high, and absorption near the edge was often only half the measured."}, "notes": ["The onsets share the error of HSE06's gap. In our three tests on gaps that end in an empty f level, HSE06 without spin–orbit coupling lay 0 to 1.1 eV above the measured optical gap.", "The remaining notes are on the crystal's structure and ground state.", "Where empty 5f levels set the gap, that in r²SCAN can be far narrower than a hybrid functional's, and we haven't tested it against measurement.", "With spin–orbit coupling a gap in r²SCAN is usually too narrow, so it needn't be nearer the real one than the gap without."], "caution": "Some of these results are doubtful; see the notes after them.", "values": {"refractive_index_at_long_wavelengths": 1.87, "electronic_permittivity": 3.51, "refractive_index_at_589_nm": 1.91, "refractive_index_at_589_nm_by_polarisation": {"across c": 1.92, "along c": 1.9}, "birefringence_at_long_wavelengths": 0.016, "birefringence_at_589_nm": 0.018, "abbe_number": 34, "onset_of_direct_absorption_at_1_per_μm_eV": 4.71, "onset_above_band_gap_eV": 0.55, "onset_of_direct_absorption_at_10_per_μm_eV": 5.26, "direct_absorption_at_589_nm_per_μm": 0, "efficiency_of_an_ideal_solar_cell_0.5_μm_thick_by_direct_absorption_percent": 0.0}, "structure": {"cell": {"a": 9.623, "c": 11.394}, "sites": [["Ca", "18f", 0.0385, 0.2673, 0.2109], ["U", "3a", 0, 0, 0], ["U", "3b", 0, 0, 0.5], ["O", "18f", 0.0261, 0.181, 0.8862], ["O", "18f", 0.0296, 0.1994, 0.4057]], "relaxed_in": "r²SCAN", "starting_structure": "a calculated one from the Materials Project"}, "ground_state": {"method": "r²SCAN", "program": "dft", "energy_above_hull_meV_per_atom": 0, "magnetic_order": "none"}, "notes_on_the_results": {"notes": ["Every transition is moved up by 1.65 eV, which makes the least direct gap 4.16 eV, as in HSE06. That is also its band gap.", "The transition across r²SCAN's least direct gap, at Γ, is forbidden or nearly so: its Kane energy 2|p|²/m is under 0.01 eV. No transition at that point up to 3.0 eV higher has a mean Kane energy of 1 eV.", "Direct absorption that is under 1 per μm, but can still matter in a thick piece, begins at the least direct gap of 4.16 eV.", "Some polarisation reaches 1 per μm at 4.68 eV, and at 5.03 eV all of them do, a spread of 0.35 eV. By axis, it is first reached at 4.68 eV across c and 5.03 eV along c. In between, the strongest absorption falls back to 0.82 per μm, at 4.80 eV.", "Up to 11 eV, the mean ε₂, smoothed, has peaks of 3.6 at 5.7 eV, 2.1 at 6.8 eV, 4.6 at 7.8 eV and 4.2 at 9.0 eV.", "With an empty 5f shell, the real absorption can begin far under HSE06's gap. UO₃'s begins about 1 eV under it (Wei et al., Chem. Sci. 16, 6744, 2025), and uranyl salts absorb from 2.5 eV (Skrodzki et al., Sci. Rep. 8, 11629, 2018), though our HSE06 gives UO₂F₂ a gap of 5.0 eV. If p, d or f levels of uranium form a band edge, spin–orbit coupling mixes them, which can brighten a weak or forbidden transition, though not one that parity forbids, and can shrink the spread between polarisations. r²SCAN misplaces the f levels of uranium, so the transitions from or to them are unreliable.", "Spin–orbit coupling, which is left out, narrows the least direct gap by 0.36 eV, and may move the onsets by as much."]}, "run_times": {"this_property": ["HSE06 single point (20 atoms, 32 k-points): 26 s on 16 vCPUs (AMD EPYC).", "r²SCAN single point with independent-particle optics, 2 runs (20 atoms, 54 k-points): 22 s (1 k-point for the optics, 87 empty bands) and 7.0 min (118 empty bands) on 4 vCPUs (AMD EPYC).", "Together these used 37 vCPU-minutes."]}}